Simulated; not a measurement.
{"formula": "YAgTeS", "space_group": "R-3m", "property": "Bader charges", "method": {"name": "r²SCAN+rVV10, with Bader's analysis of the density", "program": "our DFT code", "known_error": "In our tests on over 100 crystals, our DFT code's and VASP's mean charges of an element differed by 0.01 e in the median, and by about 0.3 e at most, in perchlorates, where our DFT code's match a calculation with all the electrons."}, "notes": ["A Bader charge is not an oxidation state: in a salt it's usually smaller, and in an alloy it also counts how the atoms share the space.", "Our own script averages the atoms' charges, and gives any maximum of the density on a bond between two like atoms of a non-metal or metalloid to those atoms.", "The values leave out spin–orbit coupling.", "The remaining notes are on the crystal's structure and ground state.", "r²SCAN+rVV10 puts Cu's and Ag's filled d levels too high, so such a compound's gap is typically 0.6 to 1.1 eV too narrow, and can close.", "With spin–orbit coupling a gap in r²SCAN+rVV10 is usually too narrow, so it needn't be nearer the real one than the gap without."], "values": {"mean_charges_e": {"Ag": 0.2, "Y": 1.98, "Te": -0.84, "S": -1.34}, "mean_basin_volumes_Å3": {"Ag": 21.6, "Y": 15.4, "Te": 35.8, "S": 28.8}}, "structure": {"cell": {"a": 4.49, "c": 34.896}, "sites": [["Ag", "6c", 0, 0, 0.1886], ["Y", "6c", 0, 0, 0.3836], ["Te", "6c", 0, 0, 0.1076], ["S", "6c", 0, 0, 0.3039]], "relaxed_in": "r²SCAN+rVV10", "starting_structure": "a calculated one from the Alexandria database"}, "ground_state": {"method": "r²SCAN+rVV10", "program": "our DFT code", "energy_above_hull_meV_per_atom": 28, "magnetic_order": "none"}, "run_times": {"this_property": ["Our DFT code, r²SCAN+rVV10 single point with Bader charges (8 atoms, 242 k-points): 23 s on 4 vCPUs (AMD EPYC)."]}}